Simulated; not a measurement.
{"formula": "Li10B14O25Br2", "space_group": "F23", "property": "electric field gradients and quadrupole couplings", "method": {"name": "r²SCAN", "program": "dft", "known_error": "In our tests on 74 crystals, 83 quadrupole couplings of various elements lay typically 10% from the measured ones, and within 25% four times in five, though small ones can be far off."}, "notes": ["The gradients are for atoms at rest. Vzz is the tensor's principal value of largest size. A coupling is the size of eQVzz/h, for the isotope's tabulated quadrupole moment Q (Stone, IAEA, INDC(NDS)-0833, 2021). A site's number counts its element's sites in the structure's order.", "The remaining notes are on the crystal's structure and ground state.", "The gap in r²SCAN is typically 20 to 30% too narrow, by our tests."], "structure": {"cell": {"a": 12.153}, "sites": [["Li", "16e", 0.119, 0.119, 0.119], ["Li", "24f", 0.2876, 0, 0], ["B", "16e", 0.3311, 0.3311, 0.3311], ["B", "16e", 0.8504, 0.8504, 0.8504], ["B", "24g", 0.5008, 0.25, 0.25], ["O", "4c", 0.25, 0.25, 0.25], ["O", "48h", 0.0678, 0.1516, 0.7723], ["O", "48h", 0.0703, 0.2313, 0.347], ["Br", "4a", 0, 0, 0], ["Br", "4b", 0.5, 0.5, 0.5]], "relaxed_in": "r²SCAN", "starting_structure": "a guess, made by putting other elements into another crystal's structure, and relaxing or resizing it with learned potentials"}, "values": {"sites": {"Li1": {"Vzz_1e21_V_per_m2": 0.071, "asymmetry": 0.0, "isotope": "7Li", "quadrupole_coupling_size_MHz": 0.068, "highest_NQR_line_MHz": 0.034}, "Li2": {"Vzz_1e21_V_per_m2": 0.2, "asymmetry": 0.63, "isotope": "7Li", "quadrupole_coupling_size_MHz": 0.195, "highest_NQR_line_MHz": 0.104}, "B1": {"Vzz_1e21_V_per_m2": 1.56, "asymmetry": 0.0, "Vzz_axis": "along ⟨111⟩", "isotope": "11B", "quadrupole_coupling_size_MHz": 1.53, "highest_NQR_line_MHz": 0.763}, "B2": {"Vzz_1e21_V_per_m2": 2.58, "asymmetry": 0.0, "Vzz_axis": "along ⟨111⟩", "isotope": "11B", "quadrupole_coupling_size_MHz": 2.54, "highest_NQR_line_MHz": 1.27}, "B3": {"Vzz_1e21_V_per_m2": 0.182, "asymmetry": 0.46, "Vzz_axis": "along ⟨110⟩", "isotope": "11B", "quadrupole_coupling_size_MHz": 0.179, "highest_NQR_line_MHz": 0.093}, "O1": {"Vzz_1e21_V_per_m2": 0.0}, "O2": {"Vzz_1e21_V_per_m2": 8.76, "asymmetry": 0.52, "isotope": "17O", "quadrupole_coupling_size_MHz": 5.42, "highest_NQR_line_MHz": 1.55}, "O3": {"Vzz_1e21_V_per_m2": 8.34, "asymmetry": 0.76, "isotope": "17O", "quadrupole_coupling_size_MHz": 5.16, "highest_NQR_line_MHz": 1.42}, "Br1": {"Vzz_1e21_V_per_m2": 0.0}, "Br2": {"Vzz_1e21_V_per_m2": 0.0}}}, "ground_state": {"method": "r²SCAN", "program": "dft", "energy_above_hull_meV_per_atom": 0, "magnetic_order": "none"}, "notes_on_the_results": {"notes": ["By Löwdin's projections, B1's p orbital along the axis of Vzz holds 0.56 electrons, and the two across it 0.61 each on average; B2's p orbital along the axis of Vzz holds 0.53 electrons, and the two across it 0.62 each on average; B3's p orbital along the axis of Vzz holds 0.58 electrons, and the two across it 0.59 each on average. These counts move charge from anions to cations, so they compare only between sites with like neighbours, and to about 0.03 electron. In our tests an imbalance of under 0.2 electron followed the gradient poorly."]}, "run_times": {"this_property": ["r²SCAN single point with electric field gradients (51 atoms, 5×5×5 k-mesh): 7 s on 16 vCPUs (Intel Xeon).", "r²SCAN single point (51 atoms, 5×5×5 k-mesh): 16 s on 16 vCPUs (Intel Xeon).", "Together these used 6.1 vCPU-minutes."]}}